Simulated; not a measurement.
{"formula": "SnSiSe3", "space_group": "P2_1/c", "property": "point defect", "of": {"defect": "interstitial Si"}, "method": {"name": "r²SCAN+rVV10 supercell at one k-point, searched from several starting structures in PBEsol, corrected for its size, and set against HSE06's band edges", "program": "VASP 6.6.1, with our DFT code for the band edges and the permittivity, and pydefect 0.10.1 for the correction"}, "notes": ["Charges from +4 to 0 were calculated, in a supercell of 60 atoms whose images lie 10.9 Å apart. There, at one mean-value k-point, away from Γ, VASP relaxed 18 defect structures with PBEsol, and then, with r²SCAN+rVV10, the best at each charge that the defect held. A relaxation stops, often at its first step in the second functional, once it is predicted to gain under 4 meV more in the first or 8 meV in the second, and that gain is counted. One that runs out of steps may have up to 50 meV left. The size correction (after Kumagai and Oba) uses a static permittivity of 9 to 29 by axis.", "Each charge's spin was chosen at a k-point that splits degenerate levels, and in PBEsol unless another came close there, so a higher one may be the true one. Only its likeliest places were calculated, so a lower one may have been missed. Only the nearest neighbours are listed, so longer bonds may be left out.", "The remaining notes are on the crystal's structure and ground state.", "The gap in r²SCAN+rVV10 is typically 20 to 30% too narrow, by our tests."], "caution": "Some of these results are doubtful; see the notes after them.", "structure": {"cell": {"a": 7.502, "b": 10.893, "c": 7.007, "beta": 105.83}, "sites": [["Sn", "4e", 0.1307, 0.0617, 0.2821], ["Si", "4e", 0.3125, 0.7151, 0.4887], ["Se", "4e", 0.0481, 0.6756, 0.9072], ["Se", "4e", 0.23, 0.5156, 0.4224], ["Se", "4e", 0.5102, 0.7237, 0.8065]], "relaxed_in": "r²SCAN+rVV10", "starting_structure": "a calculated one from the Alexandria database"}, "values": {"host_band_gap_eV": 2.21, "stable_charges": [2, 0], "further_charges_may_be_stable": true, "transition_levels": [{"charges": "+2/0", "above_valence_band_eV": 0.87, "below_conduction_band_eV": 1.34}], "formation_energy_with_fermi_level_at_valence_band_top_eV": {"+2": 0.15, "+1": 1.23, "0": 1.89}, "formation_energy_with_fermi_level_in_mid_gap_eV": 1.89, "growth_for_these_energies": {"favours_the_defect": "most", "chemical_potentials_from_elements_at_0_K_eV": {"Si": 0.0}, "in_equilibrium_with": ["the phases into which the crystal would decompose, in its place", "elemental Si"]}, "opposite_growth": {"chemical_potentials_from_elements_at_0_K_eV": {"Si": -0.77}, "in_equilibrium_with": ["the phases into which the crystal would decompose, in its place", "solid SiSe₂ (structure by analogy)", "solid SnSe from the Materials Project", "solid SnSe₂ from the Materials Project"], "adds_to_formation_energy_eV": 0.76}, "capture_of_a_carrier": {"charge_before": 2, "captures": "electron", "zero_phonon_line_eV": 1.14, "relaxation_energy_eV": 0.65, "mean_phonon_energy_meV": 8, "huang_rhys_factor": 80.4, "classical_barrier_to_nonradiative_capture_eV": 0.09, "emission_peak_if_radiative_eV": 0.49, "emission_width_at_300_K_eV": 0.43}}, "ground_state": {"method": "r²SCAN+rVV10", "program": "our DFT code", "energy_above_hull_meV_per_atom": 10, "magnetic_order": "none"}, "notes_on_the_results": {"notes": ["Aligned by the mean electrostatic potential, HSE06's valence-band top lies 0.17 eV below r²SCAN+rVV10's, and its conduction-band bottom 0.19 eV above r²SCAN+rVV10's, whose gap is 1.84 eV with the supercell's settings. These values leave out spin–orbit coupling, which narrows the ground state's gap by 0.04 eV. Unless it is said below, a deep level stays put while those edges move, so its depth changes by that edge's shift.", "The level (+2/0) takes more than one electron at once (negative U), and there the charge +1 lies 0.21 eV higher.", "At a charge of +2, it has 4 Se at 2.51 to 2.82 Å. At a charge of 0, it has 2 Se at 2.25 to 2.43 Å and 1 Si at 2.33 Å, and one Se atom has moved 1.0 Å away from it.", "These energies put the crystal 10 meV per atom above its competing phases of other formulas, which is within the functional's error, so it is taken as level with them, which narrows the chemical potentials' range or fixes them.", "At a charge of +2 the defect can capture an electron from the conduction-band bottom, which frees 1.14 eV. The atoms then move, by 9.7 amu^½ Å in mass-weighted distance, and give 0.65 eV to phonons, so the emission peaks at 0.49 eV. Of that relaxation, 0.07 eV is the correction for the cell's size, mostly for the ions' polarisation beyond it. The motion and its forces are only those within the cell. By the forces that set off that motion, the phonons' mean energy is 8 meV, and so the Huang–Rhys factor is 80. That makes the band 0.17 eV wide at half its height in the cold, and 0.43 eV at 300 K. The two states' parabolas cross 0.09 eV up, which is the classical barrier to capture without light. Any error in HSE06's gap passes into these energies. This capture is at the level (+2/+1), 1.07 eV above the valence-band top and 1.14 eV below the conduction-band bottom. That isn't among the levels above, since the state at a charge of +1 misses being stable by 0.21 eV where it comes nearest. In that state, with one unpaired electron and 62% of the atoms' spin on one Si, one Sn and one Se, it has 2 Se at 2.46 to 2.49 Å and 1 Sn at 2.92 Å. Stiff modes rule the phonons' mean energy, so the Huang–Rhys factor is a lower bound. In our tests in GaN, this method's emission peaks were 0.15 to 0.9 eV too low.", "No run was made at a negative charge, since the search stops where PBEsol shows no level of the defect's own for more electrons, so such a state isn't ruled out."], "on_the_method": {"known_error": "This sort of defect wasn't checked systematically, but donors' levels deeper than 0.1 eV were 0.4 eV from measured ones on average, and anion vacancies' 0.6 eV; formation energies were 0.5 eV off for Schottky and Frenkel pairs, nearly all in halides, and a like calculation of neutral oxygen vacancies was 0.8 eV off."}}, "run_times": {"this_property": ["Our DFT code, r²SCAN single point (20 atoms, 20 k-points): 14 s on 4 vCPUs (AMD EPYC).", "Our DFT code, r²SCAN single point (20 atoms, 90 k-points): 15 s on 16 vCPUs (AMD EPYC).", "Our DFT code, r²SCAN single point with band energies, 6 runs (20 atoms): from 10 s (20 k-points, bands at 15 k-points) to 21 s (20 k-points, bands at 62 k-points) on 16 vCPUs, summing to 86 s.", "Our DFT code, r²SCAN single point with band energies (20 atoms, 20 k-points, bands at 4 k-points): 18 s on 4 vCPUs (AMD EPYC).", "Our DFT code, HSE06 single point with band energies (20 atoms, 20 k-points, bands at 4 k-points): 3.2 min on 32 vCPUs (Intel Xeon).", "Our DFT code, r²SCAN DFPT Γ-point phonons, permittivity and Born charges with their ground state (20 atoms, 36 k-points, further k-points of its own for the field's response): 4.3 min on 16 vCPUs (Intel Xeon).", "pydefect, finite-size charge corrections, 17 runs: 2 to 3 s each on 4 vCPUs (AMD EPYC), summing to 38 s.", "Its runs, timed or not, include those on the perfect crystal, and any on an element, but not those behind its hull of competing phases."]}}